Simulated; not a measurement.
{"property": "formation energy and charge levels of a defect in a 2D semiconductor or insulator", "host": "monolayer GeS (puckered)", "formula": "GeS", "defect": "an adatom of Hf", "symbol": "Hf_ad", "series": ["Adatoms on monolayer GeS, with what is put in changing", "Monolayers with Hf as an adatom, with the host changing"], "method": "Plane-wave PAW DFT in our DFT code, on a free-standing monolayer that repeats only in its plane, with no symmetry and no vibrations. r²SCAN+rVV10 made 121 rough relaxations in a cell of 48 sites at one k-point, from different sites, remade bonds, random moves and net spins, and from the lowest neutral shapes among 120 relaxations in a learned potential. The search had no starts from the learned potential PET-MAD. In 3,051 other cases its starts gave a neutral form over 0.1 eV (4% of a typical gap) below the other first starts' in 1.0%, and such a form of another defect in 2.4%. That test covered only neutral states. r²SCAN+rVV10 relaxed the lowest few at each charge in the main cell of 100 sites at Γ, and HSE06, which has no dispersion here, relaxed the lowest few of those, and each charge's shape at the next. r²SCAN+rVV10 also tried HSE06's lowest. rev-vdW-DF2 relaxed only r²SCAN+rVV10's lowest, or failing that HSE06's. Each of these three functionals has its own lattice, which is held. Forces were brought under 0.025 eV/Å. The charges from −2 to +2 were tried. The screened hybrid is a single point on HSE06's structure. It is r²SCAN with a share of exact exchange that follows the sheet's calculated screening, from 12% at short range to 100% at long range. Spin–orbit coupling is only in the values that name it, which are single points with any moment along the normal. Each listed charge's lowest state in the main cell was tested by our DFT code's search for lower electronic states. A charged cell is corrected to a lone defect by our own form of the dielectric-slab correction (after Komsa and others, Phys. Rev. X 4, 031044), with r²SCAN+rVV10's static polarisabilities and the far atoms' potentials.", "lab_check_and_known_error": "This kind missed its lab check for levels, sites and ionisation energies, and passed it for the type of doping. The levels were measured by tunnelling in Mo and W dichalcogenides on substrates, while these sheets are free, and are themselves uncertain by 0.1 to 0.35 eV. With spin–orbit shifts added, HSE06's one-electron levels missed 21 measured depths by 0.30 eV on average (14% of the gap, against a mark of 10%), mostly by being shallower, and ordered 87% of clearly different pairs rightly. Its charge transition levels missed 12 by 0.29 eV (15%), the screened hybrid's by 0.27 (14%), and both ordered only 55% rightly. HSE06 had the measured type of doping in 24 of 26 cases, and the site, shape or spin in 10 of 14, some of them measured on thicker crystals, and two hosts' ionisation energies missed by 3% on average. Before doubtful measurements were set aside those were 25 of 29, 10 of 15 and, for three hosts, 6%. No formation energy was checked against a measurement. In r²SCAN+rVV10, and mostly in Mo and W dichalcogenides, a cell about twice as large moved formation energies and levels by 0.02 eV on average (under 1% of the mean energy or gap), though a shallow carrier's can move by 0.2. In that functional VASP repeated 49 formation energies to 0.02 eV on average (0.7% of their mean size), and 99 levels to under 0.01 eV (0.3% of the gap). In 59 cases from across this kind, a search with three times the starts found an HSE06 state that was over 0.1 eV lower (4% of a typical gap) at 10 of 195 charges, by up to 0.85 eV, though at none in a Mo or W dichalcogenide.", "definitions": "A defect counts as named while its guests stay near their sites and no other atom leaves its own by most of a bond. Other defects of the same atoms, such as swaps, weren't searched in full. Charge transition levels are thermodynamic, between the lowest shapes and spins found at each charge, and include the weakly screened energy of charging a sheet in vacuum. Of the band gaps, only the screened hybrid's and G₀W₀'s have that energy too, so a level just beyond another method's edge (a negative depth) can be inside a free sheet's gap. The screened hybrid's depths can be a few tenths of an eV too large, as its gap is mostly wider than G₀W₀'s and lacks spin–orbit coupling. A substrate or a dielectric would narrow the gap, and make donors and acceptors shallower. A carrier spreads over the cell if its mean weight on the outer half of the atoms is over 60% of that on all. A charge that is only such a carrier isn't counted, and a method that doesn't hold a charge has no value for its levels. A defect that is positive at mid-gap acts as a donor, and one that is negative as an acceptor, while a neutral one may still be a deep trap. There two charges are given where a level lies within 0.1 eV, and a neutral defect's spread carrier counts as given up. The screening length is 2π times the in-plane polarisability. One-electron levels are Kohn–Sham eigenvalues above that method's valence band, aligned by the far atoms with no charge correction. They're among the ten bands on either side of the last filled one, less those that spread over the cell. Without spin or spin–orbit coupling each holds two electrons. HSE06's solid reservoirs have r²SCAN+rVV10's cells, which are scaled to its own minimum unless they hold layers, chains or molecules. In a limit that is rich in one of the host's elements, the monolayer sets the other's, and no further compound is considered. A method in which the monolayer is unstable against its elements has no such limits. Heights count from the bent sheet, and nearest atoms are in Å from the defect's middle, with z along the normal. Moments are Hirshfeld's. A small v is a vacancy.", "notes": ["In HSE06 and r²SCAN+rVV10 neutral Hf_ad is metastable, since the same atoms are lower as another defect, which is described at the end. No barrier between them was calculated, and no other neutral value is of that form.", "Hf_ad(+2) fits the model of its charge poorly, so its correction is less sure.", "Hf_ad(0) is counted, in r²SCAN+rVV10 and the runs that start from it, with a net spin of 0 μB and another shape. There: One S lies 1.02 Å outwards and 0.70 Å sideways from a site of S, with 2 Ge at 2.32 and 2.34 Å. From it, that site's other neighbours are 1 Ge at 3.37 Å. One Ge lies 1.38 Å outwards and 1.17 Å sideways from a site of Ge, with 3 S at 2.32, 2.42 and 2.45 Å. One S lies 0.41 Å inwards and 0.48 Å sideways from a site of Ge, with 2 Ge at 2.38 and 2.45 Å and 1 Hf at 2.39 Å. One Hf lies 0.31 Å outwards and 1.05 Å sideways from a site of S, with 2 S at 2.39 and 2.42 Å and 4 Ge at 2.56, 2.83, 2.87 and 3.01 Å. Of the host's atoms, these have drawn together: Ge–Ge from 3.53 to 2.70 Å. Of the host's atoms, these have drawn apart: Ge–S from 2.41 to 3.52 Å. The sheet bends by 0.8 Å across the cell.", "At the charge -2 the atoms ended in HSE06 as another defect than when neutral, or didn't settle, so the levels and the stable charges leave it out.", "In the screened hybrid the charge +2 is stable over less than 0.15 eV, which is within the method's error.", "In HSE06 the charge -1 is stable over less than 0.15 eV, which is within the method's error."], "host_values": {"lattice_constants_Å": {"HSE06": [3.543, 4.653], "r²SCAN+rVV10": [3.533, 4.606], "rev-vdW-DF2": [3.67, 4.376]}, "bonds_in_HSE06_Å": {"Ge–S": [2.4, 2.41]}, "band_gap_eV": {"HSE06": 2.46, "screened hybrid": 3.46, "r²SCAN+rVV10": 1.98, "rev-vdW-DF2": 1.65, "r²SCAN+rVV10 with spin–orbit coupling": 1.96, "G₀W₀ from r²SCAN, on HSE06's structure": 3.44}, "valence_band_from_the_vacuum_eV": {"HSE06": -5.59, "screened hybrid": -6.14, "r²SCAN+rVV10": -5.34, "rev-vdW-DF2": -5.16, "r²SCAN+rVV10 with spin–orbit coupling": -5.34}, "static_screening_length_in_r²SCAN+rVV10_Å": 34.8, "carriers_trapped_by_the_perfect_sheet": {"about": "In the same cells and methods, the sheet with no defect was searched for a pair of holes or of electrons that traps itself, from joined atoms and broken bonds, and in HSE06 for a single carrier, from a few distortions. A positive depth means that they are lower trapped than in the band, and a negative one that the state is metastable. No barrier to trapping was calculated, and none of this was checked against a measurement.", "states": [{"carriers": "an electron", "structure_in_HSE06": "No bond is made or broken. The sheet bends by 0.1 Å across the cell. The largest moment is 0.28 μB, on Ge.", "transition": "(0/-1)", "below_the_conduction_band_eV": {"HSE06": -0.33, "screened hybrid": 0.19}}, {"carriers": "two electrons", "structure_in_HSE06": "One S lies 0.87 Å outwards and 0.64 Å sideways from a site of S, with 2 Ge at 2.31 Å. From it, that site's other neighbours are 1 Ge at 3.06 Å. Of the host's atoms, these have drawn apart: Ge–S from 2.41 to 3.12 Å and Ge–S from 2.41 to 3.13 Å. The sheet bends by 0.4 Å across the cell.", "transition": "(0/-2)", "below_the_conduction_band_eV": {"HSE06": -0.29, "screened hybrid": 0.2, "r²SCAN+rVV10": -0.5}}, {"carriers": "a hole", "structure_in_HSE06": "No bond is made or broken. The sheet bends by 0.2 Å across the cell. The largest moment is 0.40 μB, on Ge.", "transition": "(+1/0)", "above_the_valence_band_eV": {"HSE06": -0.45, "screened hybrid": 0.01}}, {"carriers": "two holes", "structure_in_HSE06": "One S lies 0.40 Å outwards and 1.13 Å sideways from a site of S, with 3 Ge at 2.27, 2.50 and 2.58 Å. From it, that site's other neighbours are 1 Ge at 4.03 Å. The sheet bends by 0.5 Å across the cell.", "transition": "(+2/0)", "above_the_valence_band_eV": {"HSE06": -0.61, "screened hybrid": -0.24, "r²SCAN+rVV10": -0.97}}]}, "formation_energy_eV_per_formula_unit": {"HSE06": -0.44, "r²SCAN+rVV10": -0.32, "rev-vdW-DF2": -0.46}}, "formation_energy_when_neutral_eV": {"caution": "Some of these results are doubtful; see the notes after them.", "from hcp Hf": {"HSE06": 2.57, "r²SCAN+rVV10": 2.48, "rev-vdW-DF2": 2.75}, "notes_on_the_results": {"caution": ["At the charge 0, r²SCAN+rVV10 has another shape or spin than HSE06, and rev-vdW-DF2 starts from that. At the charge 0 the same atoms were 2.2 eV lower as another defect, in HSE06, which isn't counted."]}}, "energy_released_as_the_free_neutral_atom_joins_the_sheet_eV": {"HSE06": 3.54, "r²SCAN+rVV10": 4.21, "rev-vdW-DF2": 3.73}, "charge_with_the_Fermi_level_at_mid_gap": {"HSE06": "+1 or 0", "screened hybrid": "+1 or 0", "r²SCAN+rVV10": "0", "rev-vdW-DF2": "0"}, "charges_stable_within_the_gap": {"HSE06": [1, 0, -1], "screened hybrid": [2, 1, 0, -1]}, "charge_transition_levels": [{"transition": "(+2/+1)", "caution": "Some of these results are doubtful; see the notes after them.", "from_the_vacuum_eV": {"HSE06": -5.86, "screened hybrid": -6.05, "r²SCAN+rVV10": -5.92, "rev-vdW-DF2": -5.54, "r²SCAN+rVV10 with spin–orbit coupling": -5.94}, "above_the_valence_band_eV": {"HSE06": -0.27, "screened hybrid": 0.09, "r²SCAN+rVV10": -0.59, "rev-vdW-DF2": -0.39, "r²SCAN+rVV10 with spin–orbit coupling": -0.6}, "below_the_conduction_band_eV": {"HSE06": 2.72, "screened hybrid": 3.37, "r²SCAN+rVV10": 2.57, "rev-vdW-DF2": 2.04, "r²SCAN+rVV10 with spin–orbit coupling": 2.56}, "notes_on_the_results": {"caution": ["In HSE06 and the screened hybrid the perfect sheet's own level for trapped holes is deeper than this one or within 0.2 eV of it, so in this step the defect holds them little better, if at all. At the charge +2 the same atoms were 1.1 eV lower as another defect, in HSE06, which isn't counted. At the charge +1 the same atoms were 0.3 eV lower as another defect, in HSE06, which isn't counted."]}}, {"transition": "(+1/0)", "caution": "Some of these results are doubtful; see the notes after them.", "from_the_vacuum_eV": {"HSE06": -4.34, "screened hybrid": -4.42, "r²SCAN+rVV10": -4.62, "rev-vdW-DF2": -4.44, "r²SCAN+rVV10 with spin–orbit coupling": -4.62}, "above_the_valence_band_eV": {"HSE06": 1.26, "screened hybrid": 1.72, "r²SCAN+rVV10": 0.72, "rev-vdW-DF2": 0.71, "r²SCAN+rVV10 with spin–orbit coupling": 0.71}, "below_the_conduction_band_eV": {"HSE06": 1.2, "screened hybrid": 1.74, "r²SCAN+rVV10": 1.26, "rev-vdW-DF2": 0.94, "r²SCAN+rVV10 with spin–orbit coupling": 1.24}, "notes_on_the_results": {"caution": ["At the charge 0, r²SCAN+rVV10 has another shape or spin than HSE06, and rev-vdW-DF2 starts from that. At the charge +1 the same atoms were 0.3 eV lower as another defect, in HSE06, which isn't counted. At the charge 0 the same atoms were 2.2 eV lower as another defect, in HSE06, which isn't counted."]}}, {"transition": "(0/-1)", "caution": "Some of these results are doubtful; see the notes after them.", "from_the_vacuum_eV": {"HSE06": -3.24, "screened hybrid": -3.26, "r²SCAN+rVV10": -3.22, "rev-vdW-DF2": -3.52, "r²SCAN+rVV10 with spin–orbit coupling": -3.22}, "above_the_valence_band_eV": {"HSE06": 2.35, "screened hybrid": 2.88, "r²SCAN+rVV10": 2.11, "rev-vdW-DF2": 1.64, "r²SCAN+rVV10 with spin–orbit coupling": 2.11}, "below_the_conduction_band_eV": {"HSE06": 0.11, "screened hybrid": 0.58, "r²SCAN+rVV10": -0.13, "rev-vdW-DF2": 0.02, "r²SCAN+rVV10 with spin–orbit coupling": -0.16}, "notes_on_the_results": {"caution": ["At the charge 0, r²SCAN+rVV10 has another shape or spin than HSE06, and rev-vdW-DF2 starts from that. At the charge 0 the same atoms were 2.2 eV lower as another defect, in HSE06, which isn't counted. At the charge -1 the same atoms were 2.0 eV lower as another defect, in HSE06, which isn't counted."]}}], "agreement_of_the_methods": "HSE06, r²SCAN+rVV10 and rev-vdW-DF2 agree on the sign of the formation energy from the elements, and span 0.27 eV, or 10% of the largest. HSE06, screened hybrid, r²SCAN+rVV10 and rev-vdW-DF2 agree on its charge at mid-gap, though a level lies close to there. From the vacuum, the 4 functionals' (+2/+1) levels span 0.51 eV, or 21% of HSE06's gap. From the vacuum, the 4 functionals' (+1/0) levels span 0.28 eV, or 11% of HSE06's gap. From the vacuum, the 4 functionals' (0/-1) levels span 0.30 eV, or 12% of HSE06's gap.", "states": [{"charge": 2, "method": "HSE06", "net_spin_μB": 0, "structure": "One Ge lies 0.21 Å outwards and 1.18 Å sideways from a site of Ge, with 2 S at 2.35 and 2.40 Å, 1 Ge at 2.70 Å and 1 Hf at 2.79 Å. From it, that site's other neighbours are 1 S at 3.74 Å. One Hf lies 1.06 Å beyond the sheet's outer plane of atoms, bridging two atoms, with 2 S at 2.28 and 2.33 Å and 2 Ge at 2.79 and 2.83 Å. Of the host's atoms, these have drawn apart: Ge–S from 2.41 to 3.39 Å. The sheet bends by 0.3 Å across the cell.", "Bader_charges_e": ["Ge +0.34", "Hf +1.80"], "one_electron_levels_in_the_gap_eV": {"HSE06": ["1.23: empty, 56% on Hf, 27% on Ge, 17% on S", "1.49: empty, 68% on Hf, 17% on Ge, 15% on S", "1.76: empty, 43% on Ge, 29% on Hf, 28% on S", "1.80: empty, 53% on Hf, 23% on Ge, 23% on S", "2.14: empty, 37% on Ge, 32% on Hf, 31% on S", "2.31: empty, 52% on Ge, 34% on S, 14% on Hf"], "r²SCAN+rVV10 with spin–orbit coupling": ["0.67 (×2): empty", "1.10 (×2): empty", "1.23 (×2): empty", "1.34 (×2): empty", "1.69 (×2): empty", "1.85 (×2): empty"]}, "charge_correction_eV": 2.94, "nearest_atoms": ["Ge 0.83 0.83 1.62", "Hf -0.48 -1.54 2.32", "S -0.12 1.44 -0.44", "S -2.33 -1.09 1.06", "S 1.42 -1.41 0.98", "Ge 3.48 1.25 1.42", "Ge -0.42 -4.00 0.93", "S 1.52 3.93 1.18", "S -2.07 3.79 1.35", "Ge -1.94 3.03 -0.88", "S 3.24 1.69 -0.87", "Ge 1.40 3.20 -1.11"], "next_states_found": [{"higher_by_eV": {"HSE06": 0.24}, "net_spin_μB": 2, "structure": "One Ge lies 0.20 Å outwards and 1.09 Å sideways from a site of Ge, with 2 S at 2.35 and 2.50 Å, 1 Ge at 2.71 Å and 1 Hf at 2.92 Å. From it, that site's other neighbours are 1 S at 3.66 Å. One Hf lies 1.00 Å beyond the sheet's outer plane of atoms, bridging two atoms, with 2 S at 2.34 and 2.36 Å and 2 Ge at 2.77 and 2.92 Å. Of the host's atoms, these have drawn apart: Ge–S from 2.41 to 3.10 Å. The sheet bends by 0.2 Å across the cell."}]}, {"charge": 1, "method": "HSE06", "net_spin_μB": 1, "structure": "One Ge lies 0.22 Å outwards and 1.16 Å sideways from a site of Ge, with 2 S at 2.38 and 2.43 Å, 1 Ge at 2.67 Å and 1 Hf at 2.79 Å. From it, that site's other neighbours are 1 S at 3.75 Å. One Hf lies 1.02 Å beyond the sheet's outer plane of atoms, bridging two atoms, with 2 S at 2.34 and 2.38 Å and 2 Ge at 2.79 Å. Of the host's atoms, these have drawn apart: Ge–S from 2.41 to 3.33 Å. The sheet bends by 0.3 Å across the cell.", "largest_moments_μB": ["Hf 0.82"], "Bader_charges_e": ["Ge +0.30", "Hf +1.55"], "one_electron_levels_in_the_gap_eV": {"HSE06": ["0.09: up, filled, 57% on Ge, 30% on S, 12% on Hf", "0.59: up, filled, 68% on Hf, 17% on Ge, 14% on S", "1.91: up, empty, 45% on Hf, 35% on Ge, 21% on S", "2.16: up, empty, 42% on Ge, 30% on Hf, 28% on S", "2.30: up, empty, 48% on Ge, 31% on S, 20% on Hf", "2.41: up, empty, 38% on Ge, 33% on Hf, 28% on S", "0.13: down, filled, 60% on Ge, 30% on S, 10% on Hf", "2.10: down, empty, 48% on Ge, 27% on Hf, 25% on S", "2.22: down, empty, 50% on Ge, 31% on S, 19% on Hf", "2.33: down, empty, 53% on Ge, 32% on S, 16% on Hf"], "r²SCAN+rVV10 with spin–orbit coupling": ["0.03: filled", "0.07: filled", "0.53: filled", "1.40: empty", "1.53: empty", "1.63: empty", "1.70: empty", "1.77: empty", "1.84: empty", "1.89: empty"]}, "charge_correction_eV": 0.76, "nearest_atoms": ["Ge 0.83 0.80 1.71", "Hf -0.51 -1.55 2.38", "S -0.09 1.42 -0.40", "S -2.38 -1.01 1.08", "S 1.56 -1.46 1.22", "Ge 3.45 1.27 1.50", "Ge -0.38 -4.02 1.10", "S 1.54 3.96 1.17", "Ge -1.93 2.98 -0.86", "S -2.05 3.83 1.34", "S 3.26 1.69 -0.81", "Ge 1.42 3.16 -1.10"]}, {"charge": 0, "method": "HSE06", "net_spin_μB": 2, "structure": "One Ge lies 0.24 Å outwards and 1.15 Å sideways from a site of Ge, with 2 S at 2.39 and 2.42 Å, 1 Ge at 2.66 Å and 1 Hf at 2.86 Å. From it, that site's other neighbours are 1 S at 3.69 Å. One Hf lies 1.19 Å beyond the sheet's outer plane of atoms, bridging two atoms, with 2 S at 2.37 and 2.42 Å and 2 Ge at 2.73 and 2.86 Å. Of the host's atoms, these have drawn apart: Ge–S from 2.41 to 3.40 Å. The sheet bends by 0.3 Å across the cell.", "largest_moments_μB": ["Hf 1.26", "Ge 0.16", "Ge 0.09", "Ge 0.06", "S 0.05"], "Bader_charges_e": ["Ge +0.31", "Hf +1.27"], "one_electron_levels_in_the_gap_eV": {"HSE06": ["0.23: up, filled, 59% on Ge, 29% on S, 13% on Hf", "1.05: up, filled, 54% on Hf, 29% on Ge, 18% on S", "1.50: up, filled, 58% on Hf, 27% on Ge, 15% on S", "2.36: up, empty, 46% on Ge, 27% on Hf, 27% on S", "0.32: down, filled, 62% on Ge, 27% on S, 11% on Hf", "2.23: down, empty, 57% on Ge, 26% on S, 17% on Hf"], "r²SCAN+rVV10 with spin–orbit coupling": ["0.07 (×2): filled", "0.81 (×2): filled", "1.76 (×2): empty", "1.89 (×2): empty", "1.94 (×2): empty"]}, "nearest_atoms": ["Ge -0.85 0.78 1.66", "Hf 0.55 -1.59 2.44", "S 0.07 1.49 -0.47", "S 2.25 -1.05 0.87", "S -1.46 -1.47 1.11", "Ge -3.46 1.25 1.45", "Ge 0.39 -3.93 1.05", "S -1.57 4.00 1.15", "S 2.02 3.87 1.29", "Ge 1.90 3.02 -0.93", "Ge 3.90 0.63 1.43", "S -3.30 1.74 -0.85"]}, {"charge": -1, "method": "HSE06", "net_spin_μB": 1, "structure": "One Ge lies 0.26 Å outwards and 1.15 Å sideways from a site of Ge, with 2 S at 2.37 and 2.47 Å, 1 Ge at 2.65 Å and 1 Hf at 2.88 Å. From it, that site's other neighbours are 1 S at 3.65 Å. One Hf lies 1.28 Å beyond the sheet's outer plane of atoms, with 2 S at 2.38 and 2.42 Å and 2 Ge at 2.66 and 2.88 Å. Of the host's atoms, these have drawn apart: Ge–S from 2.41 to 3.48 Å. The sheet bends by 0.3 Å across the cell.", "largest_moments_μB": ["Hf 0.80", "Ge 0.07"], "Bader_charges_e": ["Ge +0.30", "Hf +1.16"], "one_electron_levels_in_the_gap_eV": {"HSE06": ["0.37: up, filled, 61% on Ge, 27% on S, 12% on Hf", "1.42: up, filled, 48% on Hf, 34% on Ge, 18% on S", "1.66: up, filled, 51% on Hf, 32% on Ge, 17% on S", "0.42: down, filled, 62% on Ge, 27% on S, 11% on Hf", "1.72: down, filled, 51% on Ge, 26% on Hf, 22% on S"], "r²SCAN+rVV10 with spin–orbit coupling": ["0.28: filled", "0.33: filled", "1.26: filled", "1.38: filled", "1.45: filled"]}, "charge_correction_eV": 0.69, "nearest_atoms": ["Ge -0.86 0.74 1.63", "Hf 0.57 -1.61 2.50", "S 0.06 1.51 -0.53", "S -1.37 -1.50 1.05", "S 2.18 -1.11 0.82", "Ge -3.45 1.26 1.42", "Ge 0.40 -3.89 1.14", "S -1.58 4.04 1.11", "S 1.99 3.91 1.24", "Ge 3.77 0.55 1.41", "Ge 1.88 3.03 -0.99", "S -3.32 1.78 -0.88"], "next_states_found": [{"higher_by_eV": {"HSE06": 0.04}, "net_spin_μB": 1, "structure": "One Ge lies 0.92 Å beyond the sheet's outer plane of atoms, with 1 S at 2.35 Å, 1 Ge at 2.57 Å and 1 Hf at 2.64 Å. One Hf lies 1.25 Å beyond the sheet's outer plane of atoms, with 2 S at 2.37 and 2.43 Å and 2 Ge at 2.64 and 2.72 Å. A site of Ge is empty, and around it S–S is 3.66, 3.72 and 3.80 Å, against 3.54 Å in the perfect sheet. Of the host's atoms, these have drawn apart: Ge–S from 2.41 to 3.44 Å. The sheet bends by 0.4 Å across the cell."}, {"higher_by_eV": {"HSE06": 0.12}, "net_spin_μB": 3, "structure": "One Ge lies 0.51 Å outwards and 1.39 Å sideways from a site of Ge, with 1 S at 2.34 Å, 1 Ge at 2.60 Å and 1 Hf at 2.71 Å. From it, that site's other neighbours are 2 S at 2.86 and 3.87 Å. One Hf lies 1.25 Å beyond the sheet's outer plane of atoms, with 2 S at 2.41 and 2.45 Å and 2 Ge at 2.71 and 2.75 Å. Of the host's atoms, these have drawn apart: Ge–S from 2.41 to 3.46 Å. The sheet bends by 0.3 Å across the cell."}]}], "lowest_neutral_shapes_of_the_search": [{"method": "r²SCAN+rVV10, roughly, in the small cell", "above_the_lowest_eV": 0.0, "net_spin_μB": 0, "structure": "One S lies 0.91 Å outwards and 0.61 Å sideways from a site of S, with 2 Ge at 2.32 and 2.38 Å. From it, that site's other neighbours are 1 Ge at 3.23 Å. One Ge lies 0.26 Å outwards and 1.13 Å sideways from a site of Ge, with 2 S at 2.39 and 2.52 Å and 1 Ge at 2.57 Å. From it, that site's other neighbours are 2 S at 3.43 and 3.68 Å. One Ge lies 1.32 Å outwards and 1.14 Å sideways from a site of Ge, with 3 S at 2.32, 2.42 and 2.44 Å. One S lies 0.50 Å inwards and 0.47 Å sideways from a site of Ge, with 2 Ge at 2.38 and 2.44 Å and 1 Hf at 2.39 Å. One Hf lies 0.43 Å outwards and 1.01 Å sideways from a site of S, with 2 S at 2.39 and 2.45 Å and 4 Ge at 2.56, 2.80, 2.82 and 3.01 Å. The sheet bends by 0.4 Å across the cell."}, {"method": "r²SCAN+rVV10, roughly, in the small cell", "above_the_lowest_eV": 0.11, "net_spin_μB": 2, "structure": "One Ge lies 0.25 Å outwards and 1.10 Å sideways from a site of Ge, with 2 S at 2.38 and 2.44 Å, 1 Ge at 2.64 Å and 1 Hf at 2.83 Å. From it, that site's other neighbours are 1 S at 3.64 Å. One Hf lies 1.19 Å beyond the sheet's outer plane of atoms, with 2 S at 2.36 and 2.41 Å and 2 Ge at 2.71 and 2.83 Å. Of the host's atoms, these have drawn apart: Ge–S from 2.41 to 3.30 Å. The sheet bends by 0.2 Å across the cell."}, {"method": "r²SCAN+rVV10, roughly, in the small cell", "above_the_lowest_eV": 1.26, "net_spin_μB": 2, "structure": "One Hf lies 1.58 Å beyond the sheet's outer plane of atoms, in a hollow, with 1 S at 2.47 Å and 2 Ge at 2.67 Å. The sheet bends by 0.2 Å across the cell."}], "the_same_neutral_atoms_as_another_defect": {"lower_by_eV": {"HSE06": 2.16, "r²SCAN+rVV10": 1.87}, "method": "HSE06", "net_spin_μB": 0, "structure": "One Ge lies 1.37 Å outwards and 1.35 Å sideways from a site of Ge, with 2 S at 2.43 and 2.45 Å and 1 Hf at 2.81 Å. From it, that site's other neighbours are 1 S at 4.83 Å. One Ge lies 0.33 Å outwards and 1.18 Å sideways from a site of Ge, with 2 S at 2.39 and 2.54 Å and 1 Ge at 2.60 Å. From it, that site's other neighbours are 2 S at 3.47 and 3.79 Å. One Hf lies 0.46 Å inwards and 0.79 Å sideways from a site of Ge, with 5 S at 2.44, 2.46 (×2), 2.60 and 2.64 Å and 3 Ge at 2.81 and 3.29 (×2) Å. Those two sites are 5.84 Å apart, in one plane of atoms. Of the host's atoms, these have drawn apart: Ge–S from 2.41 to 3.39 Å. The sheet bends by 0.4 Å across the cell."}, "run_times": ["r²SCAN+rVV10 single point in our DFT code (48 atoms): 17 s on 4 vCPUs (AMD EPYC).", "r²SCAN+rVV10 rough relaxations of the search, up to eight in turn, in our DFT code, 24 runs (49 atoms): 117 to 7,727 s each on 4 vCPUs (AMD EPYC 9755).", "relaxations with a learned potential, and not DFT (49 atoms): 12 s on one shared H100.", "r²SCAN+rVV10 single point in our DFT code, 7 runs (100 to 101 atoms): 32 to 199 s each on 16 vCPUs (AMD EPYC, AMD EPYC 9755, Intel Xeon, Intel Xeon 6975P-C).", "r²SCAN+rVV10 relaxation in our DFT code, 14 runs (101 atoms): 160 to 808 s each on 16 vCPUs (AMD EPYC 9755).", "HSE06 single point in our DFT code (100 atoms): 12 s on one H200.", "HSE06 relaxation in our DFT code, 23 runs (101 atoms): 14 to 50 s each on one H100.", "r²SCAN+rVV10 search for a lower electronic state in our DFT code, 8 runs (101 atoms): 292 to 602 s each on 16 vCPUs (AMD EPYC 9755, Intel Xeon 6975P-C).", "HSE06 search for a lower electronic state in our DFT code, 7 runs (101 atoms): 32 to 38 s each on one H100.", "screened hybrid single point in our DFT code (100 atoms): 23 s on one H200.", "screened hybrid single point with a search for a lower electronic state in our DFT code, 5 runs (101 atoms): 38 to 131 s each on one H100.", "rev-vdW-DF2 single point in our DFT code (100 atoms): 49 s on 16 vCPUs (Intel Xeon).", "rev-vdW-DF2 relaxation with a search for a lower electronic state in our DFT code, 5 runs (101 atoms): 144 to 431 s each on 16 vCPUs (AMD EPYC 9755).", "r²SCAN+rVV10 spin–orbit single point in our DFT code (100 atoms): 9 s on one H200.", "r²SCAN+rVV10 spin–orbit single point with a search for a lower electronic state in our DFT code, 5 runs (101 atoms): 15 to 35 s each on one H100."]}